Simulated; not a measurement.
{"formula": "Rb3AgMn2Br9", "space_group": "P-3m1", "property": "relaxed structure and formation energy", "method": {"name": "r²SCAN+U+rVV10 (U = 1.7 eV on Mn)", "program": "dft", "known_error": "On oxides and halides with a U in our tests, it missed measured formation enthalpies by 0.03 eV per atom and volumes by 2% on average. Its competing phases and elements may have used any of our builds. Put on one zero, their energies agreed within 0.13 meV per atom in nine of ten, but about one magnetic run in fifty ended in another state."}, "notes": ["A learned potential took the relaxation's first steps, and DFT finished it. No distortion of lower symmetry was looked for, except any that an order of spins or orbitals brings, so the crystal may be unstable against one.", "The hull is built from a list of measured and predicted phases of these elements, in the same method. Most of those were relaxed by a learned potential and then loosely by DFT, which in a few left the potential's cell as it was.", "The energies of the metals with a U, and of O₂, F₂ and Cl₂, each have a shift that is fitted to measured formation enthalpies.", "The states at the Fermi level are averaged over about 0.1 eV.", "A label such as Rb1 counts that element's sites, in the structure's order.", "The formation energy is relative to bcc Rb, fcc Ag, Mn's fitted energy and solid Br₂.", "Our list of phases has no other structure of this formula, so none was compared.", "r²SCAN+U+rVV10 can choose the wrong magnetic order, or give one to a crystal that really has none."], "caution": "Some of these results are doubtful; see the notes after them.", "values": {"formation_energy_eV_per_atom": -1.387, "energy_above_hull_meV_per_atom": 18, "band_gap_eV": 0.0, "states_at_fermi_level_per_eV_per_atom": 0.13, "unenhanced_sommerfeld_coefficient_mJ_per_K2_per_mol_of_atoms": 0.3, "density_g_per_cm3": 4.39, "volume_Å3_per_atom": 30.07, "magnetic_order": "ferromagnetic", "kind_of_order_is_decided_in_this_method": true, "net_moment_μB_per_formula_unit": 9.0, "dimensions_of_bonding": 3, "is_polar": false, "nearest_neighbours_Å": {"Mn–Br": 2.59, "Ag–Br": 2.72, "Rb–Br": 3.74}, "neighbours": {"Rb1": "12 Br (6 at 3.74 and 6 at 3.76 Å) [RbBr₁₂ cuboctahedron]", "Rb2": "12 Br (3 at 3.74, 6 at 3.76 and 3 at 3.80 Å) [RbBr₁₂ cuboctahedron]", "Ag": "6 Br at 2.72 Å [AgBr₆ octahedron]", "Mn": "6 Br (3 at 2.59 and 3 at 2.66 Å) [MnBr₆ octahedron]", "Br1": "2 Mn at 2.66 Å (180° apart) and 4 Rb (2 at 3.76 and 2 at 3.80 Å)", "Br2": "1 Mn at 2.59 Å, 1 Ag at 2.72 Å (Mn–Br–Ag 179°) and 4 Rb (2 at 3.74 and 2 at 3.76 Å)"}, "lowest_mixture_of_other_formulas": [{"formula": "RbMnBr3", "space_group": "Pnma", "share_of_atoms": 0.667, "formation_energy_eV_per_atom": -1.585, "structure_is_by_analogy": true}, {"formula": "RbAgBr3", "space_group": "Pm-3m", "share_of_atoms": 0.333, "formation_energy_eV_per_atom": -1.045, "structure_is_by_analogy": true}], "energy_above_that_mixture_meV_per_atom": 18}, "structure": {"cell": {"a": 7.515, "c": 9.222}, "sites": [["Rb", "1a", 0, 0, 0], ["Rb", "2d", "1/3", "2/3", 0.3386], ["Ag", "1b", 0, 0, 0.5], ["Mn", "2d", "1/3", "2/3", 0.8323], ["Br", "3e", 0.5, 0, 0], ["Br", "6i", 0.1698, 0.8302, 0.6726]], "relaxed_in": "r²SCAN+U+rVV10 (U = 1.7 eV on Mn)", "before_relaxation": {"source": "a calculated one from the Alexandria database", "space_group": "P-3m1", "cell": {"a": 7.603, "c": 9.378}, "sites": [["Rb", "1a", 0, 0, 0], ["Rb", "2d", "1/3", "2/3", 0.3389], ["Ag", "1b", 0, 0, 0.5], ["Mn", "2d", "1/3", "2/3", 0.8321], ["Br", "3e", 0.5, 0, 0], ["Br", "6i", 0.1717, 0.8283, 0.6784]]}}, "notes_on_the_results": {"notes": ["Through its 6 Br, Ag shares corners with 6 Mn. Through its 6 Br, Mn shares corners with 3 Ag and 3 Mn (Mn–Br–Mn 180°). That count leaves out Rb.", "The Mn ions lie on a symmetry axis and, by a rough count from the net moment, may have their d level partly filled, and no run started from a Jahn–Teller distortion that alternates from ion to ion. So r²SCAN+U+rVV10 could have missed a gap that needs such a distortion, or an order of the orbitals or charges.", "Occupations of the d shells' natural orbitals, out of 1 for each spin, with U = 1.7 eV on Mn: Mn, majority 1.00 × 3, 0.96 × 2 and minority 0.12 × 2, 0.03 × 3.", "The electrons with a U may settle in several states, and this is the lowest that a search found in this cell.", "Its Fermi level lies about 0.6 eV below a gap of about 1.8 eV, with 1 hole between them for every 15 atoms.", "The crystal comes out as a metal with its U, which suits insulators: a U favours moments, and an order of charges or orbitals that would open a gap can be missed."]}, "run_times": {"relaxation_and_ground_state": ["The learned potential PET-OMat, first guess at the structure, which DFT may not use (15 atoms): 8 s on 4 vCPUs (AMD EPYC).", "r²SCAN+U+rVV10 single point, 4 runs (15 atoms, 18 k-points, spin-polarised): from 6 s to 30 s (both of those: light settings) on 4 vCPUs, summing to 80 s.", "r²SCAN+U+rVV10 single point, 14 runs (spin-polarised): from 12 s (15 atoms, 100 k-points, light settings) to 2.5 min (30 atoms, 72 k-points, light settings) on 16 vCPUs, summing to 8.8 min.", "r²SCAN+U+rVV10 search for the lowest filling of the orbitals, 2 runs (15 atoms, 9 k-points, spin-polarised, light settings): 29 to 38 s each on 4 vCPUs (Intel Xeon).", "r²SCAN+U+rVV10 relaxation, 2 runs (spin-polarised): 34 s (15 atoms, 100 k-points, 5 steps) and 53 s (30 atoms, 50 k-points, 4 steps) on 16 vCPUs (Intel Xeon).", "r²SCAN+U+rVV10 single point with band energies, 3 runs (15 atoms, 288 k-points, spin-polarised): from 31 s (bands at 12 k-points) to 44 s (bands at 84 k-points) on 16 vCPUs (Intel Xeon), summing to 1.9 min.", "Together these used 3.4 vCPU-hours."]}}